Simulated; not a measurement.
{"formula": "CeCo3B2", "space_group": "P6/mmm", "property": "sound speeds, the Debye temperature, and rough estimates of the thermal conductivity", "method": {"name": "Christoffel's equation for sound, starting from the crystal as relaxed in r²SCAN", "program": "dft", "run_in": "r²SCAN", "by_quantity": ["Debye temperature, longitudinal speed of sound, transverse speed of sound: r²SCAN, from the elastic constants"], "in_general": "The elastic constants, from strained cells in the ground state's own method, give the speeds and the Debye temperature. Cahill's model gives the conductivity of a glass, and Slack's formula a rough one for the crystal, with no scattering calculated and the anharmonicity guessed from Poisson's ratio. In our test on 51 measured crystals, with r²SCAN's elastic constants, Slack's was typically off by a factor of 2.6, either way. The ground state's own program gives the stresses. Our own scripts fit the elastic constants to them, and apply the published formulas."}, "values": {"longitudinal_sound_speed_of_a_polycrystal_in_km/s": 6.58, "shear_sound_speed_of_a_polycrystal_in_km/s": 3.83, "Debye_mean_of_the_sound_speeds_in_km/s": 4.24, "highest_sound_speed_in_any_direction_in_km/s": 6.74, "lowest_sound_speed_in_any_direction_in_km/s": 3.38, "acoustic_impedance_of_a_polycrystal_in_MRayl": 56.2, "Debye_temperature_from_the_elastic_constants_in_K": 568, "least_lattice_thermal_conductivity_at_300_K_by_Cahill's_model_in_W/(m_K)": 1.3, "lattice_thermal_conductivity_at_300_K_by_Slack's_formula_in_W/(m_K)": null}, "structure": {"cell": {"a": 5.124, "c": 2.897}, "sites": [["Ce", "1a", 0, 0, 0], ["Co", "3g", 0.5, 0, 0.5], ["B", "2c", "1/3", "2/3", 0]], "relaxed_in": "r²SCAN", "starting_structure": "a measured one from the Crystallography Open Database"}, "notes_on_the_results": {"notes": ["Sound, from the elastic constants by the DFT code's r²SCAN: in a polycrystal 6.58 km/s lengthwise and 3.83 in shear, from a bulk modulus of 203 GPa, a shear modulus of 125 GPa and a density of 8.53 g/cm³. Its acoustic impedance is 56.2 MRayl.", "The three waves' speeds in km/s are 6.64, 4.02 and 4.01 along a; 5.96, 4.02 and 4.02 along c. Over all directions they range from 3.38 to 6.74.", "Debye temperature: 568 K, from a mean speed of 4.24 km/s, which is over the single crystal's directions and weights the slowest waves most.", "Cahill's model gives 1.30 W/(m K) at 300 K for the conductivity that its lattice would have as a glass, which is roughly the least that it could have.", "In r²SCAN it is a metal, whose electrons carry and scatter heat, so Slack's estimate is left out."]}, "run_times": {"this_calculation": ["r²SCAN relaxation in a fixed cell for the elastic constants, 7 runs (6 atoms, 3,887 k-points, spin-polarised, 3 steps): 2.5 to 6.5 min each on 16 vCPUs, summing to 30 min."]}}